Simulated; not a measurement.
{"formula": "NaLi2CeCl6", "space_group": "R3", "property": "band gap", "method": {"name": "HSE06, without phonons or spin–orbit coupling", "program": "dft", "known_error": "We have no test on such magnets, and in our tests on 44 magnetic insulators of 3d metals HSE06 missed the measured gap by 0.7 eV on average."}, "notes": ["Coordinates of k are in the reciprocal axes of the conventional cell.", "The remaining notes are on the crystal's structure and ground state.", "r²SCAN+U can choose the wrong magnetic order, or give one to a crystal that really has none."], "caution": "The crystal's structure or ground state is in some doubt; see the notes after the results.", "values": {"band_gap_eV": 4.85, "gap_type": "direct", "valence_top_at": "zone-boundary point k = (0.5, 0, 0.5)", "conduction_bottom_at": "zone-boundary point k = (0.5, 0, 0.5)", "least_direct_gap_eV": 4.85, "sizes_of_the_largest_moments_within_atomic_spheres_μB": {"Ce": 0.98}}, "structure": {"cell": {"a": 6.748, "c": 18.172}, "sites": [["Na", "3a", 0, 0, 0], ["Li", "3a", 0, 0, 0.2052], ["Li", "3a", 0, 0, 0.7055], ["Ce", "3a", 0, 0, 0.5039], ["Cl", "9b", 0.0427, 0.342, 0.7736], ["Cl", "9b", 0.0478, 0.7053, 0.2732]], "relaxed_in": "r²SCAN+U (U = 1 eV on Ce)", "starting_structure": "a calculated one from the Alexandria database"}, "ground_state": {"method": "r²SCAN+U", "program": "dft", "energy_above_hull_meV_per_atom": 40, "band_gap_eV": 2.15, "magnetic_order": "ferromagnetic", "kind_of_order_is_decided_in_this_method": false}, "notes_on_the_results": {"notes": ["Both edges belong to the majority spin.", "The valence bands are as high at the zone-boundary point k = (0, 0.5, 1), to within 0.01 eV.", "The remaining notes are on the crystal's structure and ground state.", "The magnetic order is undecided, since the lowest states are too close to rank with confidence."]}, "run_times": {"this_property": ["HSE06 single point with band energies (10 atoms, 3×3×3 k-mesh, bands at 5 k-points, spin-polarised): 60 s on 16 vCPUs (AMD EPYC)."]}}